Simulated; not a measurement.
{"formula": "C5H12N2S", "space_group": "C2/c", "property": "refractive index and optical absorption", "method": {"name": "r²SCAN+rVV10 by independent particles, moved to HSE06's gap, without excitons, local fields, phonons or spin–orbit coupling", "program": "dft", "known_error": "In our tests on three crystals of molecules or rare-gas atoms the refractive index was 6 to 9% too high, partly because their relaxed cells are denser than the measured ones."}, "notes": ["Local fields, which are strong in a molecule or a molecular ion, would lower the index most along its bonds, and can halve the birefringence.", "The onsets rest on HSE06's gap, which is too narrow in such crystals, and leave out excitons, which lower a real edge and so take back much of that error, or reverse it. In our two tests, that gap lay 0.3 and 0.4 eV above the measured edge of absorption.", "Coordinates of k are in the reciprocal axes of the conventional cell.", "The remaining notes are on the crystal's structure and ground state.", "In a crystal of molecules, the gap in r²SCAN+rVV10 was typically 35 to 45% narrower than by G₀W₀ in our tests."], "values": {"refractive_index_at_long_wavelengths": 1.73, "electronic_permittivity": 2.99, "refractive_index_at_589_nm": 1.77, "refractive_index_at_589_nm_by_polarisation": {"at 34° from a": 1.61, "at 28° from c": 1.8, "along b": 1.89}, "birefringence_at_long_wavelengths": 0.237, "birefringence_at_589_nm": 0.276, "abbe_number": 25, "onset_of_direct_absorption_at_1_per_μm_eV": 4.36, "onset_above_band_gap_eV": 0.13, "onset_of_direct_absorption_at_10_per_μm_eV": 4.53, "direct_absorption_at_589_nm_per_μm": 0, "efficiency_of_an_ideal_solar_cell_0.5_μm_thick_by_direct_absorption_percent": 0.0}, "structure": {"cell": {"a": 5.273, "b": 11.979, "c": 10.82, "beta": 95.93}, "sites": [["C", "4e", 0, 0.036, 0.25], ["C", "8f", 0.0133, 0.2005, 0.114], ["C", "8f", 0.1901, 0.4533, 0.9037], ["H", "8f", 0.026, 0.1886, 0.4866], ["H", "8f", 0.049, 0.3892, 0.9189], ["H", "8f", 0.0971, 0.477, 0.3531], ["H", "8f", 0.1468, 0.2699, 0.1319], ["H", "8f", 0.1628, 0.2211, 0.347], ["H", "8f", 0.2247, 0.0179, 0.0052], ["N", "8f", 0.1199, 0.0963, 0.1671], ["S", "4e", 0, 0.8947, 0.25]], "relaxed_in": "r²SCAN+rVV10", "starting_structure": "a measured one from the Crystallography Open Database"}, "ground_state": {"method": "r²SCAN+rVV10", "program": "dft", "energy_above_hull_meV_per_atom": 147, "magnetic_order": "none"}, "notes_on_the_results": {"notes": ["Every transition is moved up by 0.88 eV, which makes the least direct gap 4.36 eV, as in HSE06. The band gap in HSE06 is 4.23 eV, and without phonons nothing is absorbed between the two.", "The transition across r²SCAN+rVV10's least direct gap, at a point near k = (0.33, 0, −0.33), is weak: its Kane energy 2|p|²/m is 0.70 eV, as a mean over polarisations. The first transition at that point whose mean Kane energy is 1 eV or more lies 0.83 eV higher.", "Some polarisation reaches 1 per μm at 4.36 eV, and at 4.66 eV all of them do, a spread of 0.31 eV. The first polarisation lies along b and the last at 23° from a, 90° apart.", "Up to 11 eV, the mean ε₂, smoothed by 0.1 eV, has peaks of 1.8 at 4.7 eV, 3.9 at 5.2 eV, 1.8 at 8.2 eV and 2.4 at 10.4 eV.", "The remaining notes are on the crystal's structure and ground state.", "Another structure of this formula, in space group P2_1/c, made of separate C₅H₁₂N₂S molecules whose atoms are bonded differently, lies 54 meV per atom below the crystal."]}, "run_times": {"this_property": ["HSE06 single point with band energies (40 atoms, 24 k-points, bands at 5 k-points): 17 s on 16 vCPUs (AMD EPYC).", "r²SCAN+rVV10 single point with independent-particle optics (40 atoms, 75 k-points, 137 bands, k·p interpolation between the k-points): 21 s on 16 vCPUs (AMD EPYC).", "r²SCAN+rVV10 single point with independent-particle optics (40 atoms, 75 k-points, 1 k-point for the optics, 54 empty bands): 17 s on 16 vCPUs (AMD EPYC).", "Together these used 15 vCPU-minutes."]}}